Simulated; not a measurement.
{"formula": "NaMn2VF8", "space_group": "Cmmm", "property": "orbital make-up of the electronic states", "method": {"name": "r²SCAN+U (U = 1.7 eV on Mn and 1 eV on V), with Löwdin's projections of the states", "program": "our DFT code", "known_error": "In our tests on eleven compounds of Cr to Ni, VASP's U, which acts on other orbitals than our DFT code's, gave the d states 1 to 9 points more of the valence edge, in one made the lowest empty state another band's, and moved the d states' centre up by up to 0.4 eV and the anion's p down by up to 0.6 in the five where those were compared, while another choice of orbitals often changes a share by 10 to 60% of itself."}, "notes": ["Our DFT code projects the states on free atoms' orbitals, made orthogonal by Löwdin's method, and our own script averages over energy, so counts and shares are approximate.", "A shell's centre is the mean energy of the middle 80% of its filled states, over all its element's atoms, and its marks are the means around their 10% and 90% points. Its count includes its share of the bonds, so a formally empty shell has one too.", "What a shell has below the lowest energy that is counted, as in the 2s bands of N, O and F, is left out, so its count can be short.", "Energies are from the valence-band top, and states are counted down to −12 eV. A shell may have gaps between its marks, so its centre is a mean and needn't be a level. Weight in a distant band can pull a mark far out, and the centre too.", "The U lowers the filled states of the shell that it acts on and raises the empty ones, so these figures depend on its size.", "The shares of the highest filled and the lowest empty state are means over any states that are degenerate with them. Those within 0.3 eV can differ, since a flatter band nearby can outweigh that state.", "The rest of the states lies in shells that aren't named, such as most elements' outer s, or in no orbital, as between the atoms. Most metals' empty p shells aren't projected on, so their neighbours' counts and shares take in part of that weight.", "The remaining notes are on the crystal's structure and ground state.", "In our tests on five chlorides and bromides, the gap in r²SCAN with a U was up to 1.5 eV too narrow. We have tested no fluoride, whose gap may be several eV too narrow.", "r²SCAN+U can choose the wrong magnetic order, or give one to a crystal that really has none."], "caution": "The crystal's structure or ground state is in some doubt; see the notes after the results.", "structure": {"cell": {"a": 6.868, "b": 6.886, "c": 6.575}, "sites": [["Na", "2a", 0, 0, 0], ["Mn", "4l", 0, 0.5, 0.248], ["V", "2d", 0, 0, 0.5], ["F", "4i", 0, 0.3134, 0], ["F", "4j", 0, 0.2942, 0.5], ["F", "8o", 0.1927, 0, 0.2881]], "relaxed_in": "r²SCAN+U (U = 1.7 eV on Mn and 1 eV on V)", "starting_structure": "a calculated one from the Alexandria database"}, "values": {"filled_shells": {"Mn 3d": {"electrons_per_atom": 5.1, "centre_eV": -1.95, "lower_mark_eV": -5.2, "upper_mark_eV": -0.5}, "V 3d": {"electrons_per_atom": 2.9, "centre_eV": -2.16, "lower_mark_eV": -6.1, "upper_mark_eV": 0.0}, "F 2p": {"electrons_per_atom": 5.7, "centre_eV": -4.6, "lower_mark_eV": -6.0, "upper_mark_eV": -3.1}}, "shares_within_0.3_eV_of_the_valence_band_top_percent": {"V 3d": 59, "F 2p": 21, "Mn 3d": 19, "the rest": 1}, "shares_within_0.3_eV_of_the_conduction_band_bottom_percent": {"V 3d": 86, "F 2p": 11, "Mn 3d": 1, "the rest": 2}, "shares_of_the_highest_filled_state_percent": {"V 3d": 79, "F 2p": 18, "Mn 3d": 2, "the rest": 1}, "shares_of_the_lowest_empty_state_percent": {"V 3d": 88, "F 2p": 11, "the rest": 2}}, "ground_state": {"method": "r²SCAN+U", "program": "our DFT code", "energy_above_hull_meV_per_atom": 11, "magnetic_order": "antiferromagnetic"}, "notes_on_the_results": {"notes": ["The remaining notes are on the crystal's structure and ground state.", "The electrons with a U may settle in several states, and this is the lowest that a search found in this cell."]}, "run_times": {"this_property": ["Our DFT code, r²SCAN+U single point with density of states (24 atoms, 4×4×4 k-mesh, 576-point k-mesh for the density of states, spin-polarised): 78 s on 16 vCPUs (Intel Xeon)."]}}